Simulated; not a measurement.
{"formula": "Bi2Ta3Se6", "space_group": "P6_3/mcm", "property": "electric field gradients and quadrupole couplings", "method": {"name": "r²SCAN+rVV10", "program": "dft", "known_error": "In our tests on 74 crystals, 83 quadrupole couplings of various elements lay typically 10% from the measured ones, and within 25% four times in five, though small ones can be far off."}, "notes": ["The gradients are for atoms at rest. Vzz is the tensor's principal value of largest size. A coupling is the size of eQVzz/h, for the isotope's tabulated quadrupole moment Q (Stone, IAEA, INDC(NDS)-0833, 2021, and for Bi arXiv:2503.19488). A site's number counts its element's sites in the structure's order. The gradients are calculated with harder PAW data than usual, which can change the gradients at elements other than Bi by about a tenth.", "Spin–orbit coupling is left out, which can move the gradients at and beside Bi and Ta. In our tests it moved some heavy elements' by next to nothing, and Bi's in Bi₂Se₃ by over half."], "caution": "Some of these results are doubtful; see the notes after them.", "values": {"sites": {"Bi": {"Vzz_1e21_V_per_m2": 64.5, "asymmetry": 0.0, "Vzz_axis": "along c (towards a neighbouring Se)", "isotope": "209Bi", "quadrupole_coupling_size_MHz": 659, "highest_NQR_line_MHz": 110}, "Ta": {"Vzz_1e21_V_per_m2": -12.1, "asymmetry": 0.25, "isotope": "181Ta", "quadrupole_coupling_size_MHz": 929, "highest_NQR_line_MHz": 198}, "Se1": {"Vzz_1e21_V_per_m2": -2.99, "asymmetry": 0.0}, "Se2": {"Vzz_1e21_V_per_m2": 8.35, "asymmetry": 0.0}}}, "structure": {"cell": {"a": 5.922, "c": 18.197}, "sites": [["Bi", "4d", "1/3", "2/3", 0], ["Ta", "6g", 0.3235, 0, 0.25], ["Se", "4e", 0, 0, 0.1552], ["Se", "8h", "1/3", "2/3", 0.1606]], "relaxed_in": "r²SCAN+rVV10", "starting_structure": "a guess, made by putting other elements into another crystal's structure, and relaxing or resizing it with learned potentials"}, "ground_state": {"method": "r²SCAN+rVV10", "program": "dft", "energy_above_hull_meV_per_atom": 25, "magnetic_order": "none"}, "notes_on_the_results": {"notes": ["At Bi, a coarser mesh of k-points changes the gradient by 6%.", "By Löwdin's projections, Bi's p orbital along the axis of Vzz holds 0.72 electrons, and the two across it 1.05 each on average. These counts move charge from anions to cations, so they compare only between sites with like neighbours, and to about 0.03 electron. In our tests such counts followed large changes of a gradient, but not always those of about 10%.", "At Ta, Se1 and Se2, a coarser mesh of k-points may change the gradient by up to a quarter, or by 0.04 × 10²¹ V/m² where it is small."]}, "run_times": {"this_property": ["r²SCAN+rVV10 single point with electric field gradients, 2 runs (22 atoms, 800 eV cutoff): 78 s (243 k-points) and 3.2 min (484 k-points) on 16 vCPUs (Intel Xeon).", "r²SCAN+rVV10 single point (22 atoms, 243 k-points): 34 s on 16 vCPUs (Intel Xeon).", "Together these used 81 vCPU-minutes."]}}